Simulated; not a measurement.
{"formula": "CuAsTe3", "space_group": "Cmc2_1", "property": "relaxed structure and formation energy", "method": {"name": "r²SCAN+rVV10", "program": "dft"}, "notes": ["A learned potential took the relaxation's first steps, and DFT finished it. No distortion of lower symmetry was looked for, except any that an order of spins or orbitals brings, so the crystal may be unstable against one.", "The hull is built from a list of measured and predicted phases of these elements, in the same method. Most of those were relaxed by a learned potential and then loosely by DFT, which in a few left the potential's cell as it was.", "In our tests the cohesive energies of 22 transition metals missed by 0.4 eV per atom on average, and a compound carries its elements' errors in proportion.", "A label such as Te1 counts that element's sites, in the structure's order.", "The formation energy is relative to fcc Cu, grey As and trigonal Te.", "Our list of phases has no other structure of this formula, so none was compared.", "r²SCAN+rVV10 puts Cu's and Ag's filled d levels too high, so such a compound's gap is typically 0.6 to 1.1 eV too narrow, and can close."], "caution": "Some of these results are doubtful; see the notes after them.", "structure": {"cell": {"a": 4.219, "b": 18.825, "c": 7.006}, "sites": [["Cu", "4a", 0, 0.0549, 0], ["As", "4a", 0, 0.3378, 0.0384], ["Te", "4a", 0, 0.0695, 0.6388], ["Te", "4a", 0, 0.2683, 0.4022], ["Te", "4a", 0, 0.3881, 0.6333]], "relaxed_in": "r²SCAN+rVV10", "before_relaxation": {"source": "a calculated one from the Alexandria database", "space_group": "Cmc2_1", "cell": {"a": 4.313, "b": 18.929, "c": 7.063}, "sites": [["Cu", "4a", 0, 0.0559, 0], ["As", "4a", 0, 0.3372, 0.0346], ["Te", "4a", 0, 0.0703, 0.6369], ["Te", "4a", 0, 0.2667, 0.4018], ["Te", "4a", 0, 0.3876, 0.6317]]}}, "values": {"formation_energy_eV_per_atom": 0.024, "energy_above_hull_meV_per_atom": 56, "cohesive_energy_eV_per_atom": 2.92, "band_gap_eV": 0.09, "gap_is_direct": false, "least_direct_gap_eV": 0.28, "density_g_per_cm3": 6.22, "volume_Å3_per_atom": 27.82, "magnetic_order": "none", "formation_energy_with_spin_orbit_eV_per_atom": 0.028, "band_gap_with_spin_orbit_eV": 0.0, "states_at_fermi_level_with_spin_orbit_per_eV_per_atom": 0.008, "dimensions_of_bonding": 3, "is_polar": true, "nearest_neighbours_Å": {"Cu–Te": 2.54, "Te–Te": 2.78, "As–Te": 2.83}, "neighbours": {"Cu": "4 Te (3 at 2.54 and 1 at 2.55 Å) [CuTe₄ tetrahedron, angles 104 to 119°]", "As": "6 Te at 2.83 to 3.06 Å", "Te1": "2 Cu at 2.54 and 2.55 Å (106° apart) and 2 As at 2.83 Å", "Te2": "1 Te at 2.78 Å and 3 As (1 at 2.87 and 2 at 3.06 Å)", "Te3": "2 Cu at 2.54 Å, 1 Te at 2.78 Å and 1 As at 2.99 Å"}, "lowest_mixture_of_other_formulas": [{"formula": "As2Te3", "space_group": "C2/m", "share_of_atoms": 0.5, "formation_energy_eV_per_atom": -0.007, "structure_is_from": "the Materials Project"}, {"formula": "CuTe", "space_group": "Pmmn", "share_of_atoms": 0.4, "formation_energy_eV_per_atom": -0.069, "structure_is_from": "the Materials Project"}, {"formula": "Te", "share_of_atoms": 0.1}], "energy_above_that_mixture_meV_per_atom": 56}, "notes_on_the_results": {"notes": ["The values with spin–orbit coupling rest on a further run, with no atom moved. All the others leave it out. The states at the Fermi level that it has with the coupling are averaged over about 0.1 eV, and the mesh of k-points doesn't resolve so few.", "With a gap as narrow as this crystal's, r²SCAN+rVV10 can put the wrong valley lowest, as it does in Ge.", "Through its 2 As, Te1 shares an edge with 1 Te, and corners with 8 Te (Te–As–Te 92 to 175°). Through its 3 As, Te2 shares an edge with 1 Te, and corners with 13 Te (Te–As–Te 85 to 175°). Through its 1 As, Te3 shares corners with 5 Te (Te–As–Te 85 to 171°). That count leaves out Cu.", "No moments survive from a start with parallel spins.", "The band gap is indirect, from a point near k = (0.14, 0, 0) to Γ. At their nearest, the two edges' k-points lie 0.21 Å⁻¹ apart. The least direct gap lies at a point near k = (0.31, 1, 0). Here k is in the reciprocal axes of the conventional cell.", "With spin–orbit coupling it has no gap, as the valence and conduction bands overlap by at least 0.03 eV."], "on_the_method": {"known_error": "On compounds with a large volume per atom in our tests, it missed measured formation enthalpies by 0.06 eV per atom and volumes by 1.7% on average. Its competing phases and elements may have used any of our builds. Put on one zero, their energies agreed within 0.13 meV per atom in nine of ten, but about one magnetic run in fifty ended in another state."}}, "run_times": {"relaxation_and_ground_state": ["The learned potential PET-MAD, first guess at the structure, which DFT may not use (10 atoms): 10 s on 4 vCPUs (Intel Xeon).", "r²SCAN+rVV10 single point, 5 runs (10 atoms): from 15 s (48 k-points) to 28 s (160 k-points) on 4 vCPUs (AMD EPYC), summing to 1.8 min.", "r²SCAN+rVV10 relaxation, 2 runs (10 atoms): 19 s (60 k-points, 9 steps) and 19 s (162 k-points, 4 steps) on 16 vCPUs (AMD EPYC).", "r²SCAN+rVV10 single point with band energies, 3 runs (10 atoms, 135 k-points): from 13 s (bands at 27 k-points) to 22 s (bands at 119 k-points) on 16 vCPUs (AMD EPYC), summing to 49 s.", "r²SCAN+rVV10+SOC single point with band energies (10 atoms, 48 k-points, bands at 12 k-points): 25 s on 16 vCPUs (AMD EPYC).", "r²SCAN+rVV10+SOC single point with density of states (10 atoms, 80 k-points, 640-point k-mesh for the density of states): 3.5 min on 16 vCPUs (AMD EPYC).", "Together these used 93 vCPU-minutes."]}}